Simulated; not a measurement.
{"formula": "Mg4HgS5", "space_group": "R3m", "property": "point defect", "of": {"defect": "N on S's site", "site": ["S", "3a", 0, 0, 0.1472]}, "method": {"name": "r²SCAN supercell at one k-point, searched from several starting structures in PBEsol, corrected for its size, and set against HSE06's band edges", "program": "VASP 6.6.1, with our DFT code for the band edges and the permittivity, and pydefect 0.10.1 for the correction", "known_error": "Twenty-four acceptors' levels were 0.26 eV from measured ones on average, and mostly too deep, and localised holes were up to 0.8 eV too deep; formation energies were 0.5 eV off for Schottky and Frenkel pairs, nearly all in halides, and a like calculation of neutral oxygen vacancies was 0.8 eV off."}, "notes": ["N₂ is taken as no richer than at 1000 K and 1 bar, and all else is at 0 K.", "Only the nearest neighbours are listed, so longer bonds may be left out.", "The remaining notes are on the crystal's structure and ground state.", "The gap in r²SCAN is typically 20 to 30% too narrow, by our tests."], "caution": "Some of these results are doubtful; see the notes after them.", "values": {"host_band_gap_eV": 2.28, "stable_charges": [0, -1], "further_charges_may_be_stable": true, "transition_levels": [{"charges": "0/-1", "above_valence_band_eV": 0.38, "below_conduction_band_eV": 1.9, "kind": "hole localised at the defect"}], "formation_energy_with_fermi_level_at_valence_band_top_eV": {"+1": 4.33, "0": 4.21, "-1": 4.59}, "formation_energy_with_fermi_level_in_mid_gap_eV": 3.45, "growth_for_these_energies": {"favours_the_defect": "most", "chemical_potentials_from_elements_at_0_K_eV": {"N": -1.03, "S": -0.48}, "in_equilibrium_with": ["the phases into which the crystal would decompose, in its place", "elemental Hg", "N₂ gas at 1000 K and 1 bar", "solid HgS from the Materials Project"]}, "unpaired_electrons": {"0": 1, "-1": 0}, "capture_of_a_carrier": {"charge_before": 0, "captures": "electron", "zero_phonon_line_eV": 1.91, "relaxation_energy_eV": 0.66, "mean_phonon_energy_meV": 41, "huang_rhys_factor": 15.8, "classical_barrier_to_nonradiative_capture_eV": 0.6, "emission_peak_if_radiative_eV": 1.25, "emission_width_at_300_K_eV": 0.48}}, "structure": {"cell": {"a": 4.044, "c": 49.432}, "sites": [["Mg", "3a", 0, 0, 0], ["Mg", "3a", 0, 0, 0.1969], ["Mg", "3a", 0, 0, 0.3988], ["Mg", "3a", 0, 0, 0.7978], ["Hg", "3a", 0, 0, 0.597], ["S", "3a", 0, 0, 0.1472], ["S", "3a", 0, 0, 0.3492], ["S", "3a", 0, 0, 0.5454], ["S", "3a", 0, 0, 0.7482], ["S", "3a", 0, 0, 0.9505]], "relaxed_in": "r²SCAN", "starting_structure": "a calculated one from the Alexandria database"}, "ground_state": {"method": "r²SCAN", "program": "our DFT code", "energy_above_hull_meV_per_atom": 38, "magnetic_order": "none"}, "notes_on_the_results": {"notes": ["Charges from +1 to −1 were calculated, in a supercell of 70 atoms whose images lie 10.7 Å apart. There, at one mean-value k-point, away from Γ, VASP relaxed twelve defect structures with PBEsol, and then, with r²SCAN, the best at each charge that the defect held. A relaxation stops, often at its first step in the second functional, once it is predicted to gain under 4 meV more in the first or 8 meV in the second, and that gain is counted. One that runs out of steps may have up to 50 meV left. The size correction (after Kumagai and Oba) uses a static permittivity of 7.3 to 8.7 by axis. Of three sites it is on the one that is lowest at a charge of −1, by 0.02 and 0.19 eV in PBEsol. Its other charges were started only there, and on another site its levels may differ. Of the five sites that S has, only three were calculated.", "Aligned by the mean electrostatic potential, HSE06's valence-band top lies 0.40 eV below r²SCAN's, and its conduction-band bottom 0.17 eV above r²SCAN's, whose gap is 1.72 eV with the supercell's settings. These values leave out spin–orbit coupling, which narrows the ground state's gap by 0.03 eV. Unless it is said below, a deep level stays put while those edges move, so its depth changes by that edge's shift.", "At the level (0/−1) the hole is localised on a single N (one with 4 Mg neighbours). Its energy is taken from the orbital that it empties, in the distorted cell with that orbital filled, since r²SCAN would spread it out, and moves with the valence-band top from r²SCAN to HSE06. It isn't known whether the defect can turn positive, since no starting structure put a second hole into the first one's distortion.", "At a charge of −1, it has 4 Mg at 2.00 to 2.04 Å, where S had 4 Mg at 2.46 Å. At a charge of 0 the defect has the localised hole. 75% of its orbital is on one N. The N's 4 bonds to Mg, of 2.00 to 2.04 Å, lengthen by between 0.10 and 0.17 Å.", "At a charge of +1 it or the atoms near it can rearrange, but the best such structure that was found misses being stable by 0.12 eV where it comes nearest: it has 1 S at 1.82 Å and 3 Mg at 2.10 Å, where S had 4 Mg at 2.46 Å (of which 1 Mg is now 4.34 Å away), and lies 1.2 Å off the site, and one S atom has moved 1.2 Å towards the defect's site.", "These energies put the crystal 38 meV per atom above its competing phases of other formulas, so it is taken as level with them, which narrows the chemical potentials' range or fixes them.", "At a charge of 0 the defect can capture an electron from the conduction-band bottom, which frees 1.91 eV. The atoms then move, by 2.3 amu^½ Å in mass-weighted distance, and give 0.66 eV to phonons, so the emission peaks at 1.25 eV. Of that relaxation, 0.15 eV is the correction for the cell's size, mostly for the ions' polarisation beyond it. The motion and its forces are only those within the cell. By the forces that set off that motion, the phonons' mean energy is 41 meV, and so the Huang–Rhys factor is 16. That makes the band 0.39 eV wide at half its height in the cold, and 0.48 eV at 300 K. The two states' parabolas cross 0.60 eV up, which is the classical barrier to capture without light. Any error in HSE06's gap passes into these energies. Stiff modes rule the phonons' mean energy, so the Huang–Rhys factor is a lower bound. In our tests in GaN, this method's emission peaks were 0.15 to 0.9 eV too low."]}, "run_times": {"this_property": ["Our DFT code, r²SCAN single point (10 atoms, 49 k-points): 8 s on 4 vCPUs (AMD EPYC).", "Our DFT code, HSE06 single point (10 atoms, 49 k-points): 19 s on 16 vCPUs (Intel Xeon).", "Our DFT code, r²SCAN single point with band energies (10 atoms, 100 k-points, bands at 4 k-points): 6 s on 4 vCPUs (AMD EPYC).", "Our DFT code, r²SCAN DFPT Γ-point phonons, permittivity and Born charges with their ground state (10 atoms, 100 k-points, further k-points of its own for the field's response): 55 s on 16 vCPUs (AMD EPYC).", "pydefect, finite-size charge corrections, 18 runs: 2 to 5 s each on 4 vCPUs (AMD EPYC), summing to 51 s.", "Its runs, timed or not, include those on the perfect crystal, and any on an element, but not those behind its hull of competing phases."]}}